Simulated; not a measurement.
{"formula": "Pd5AgGe2", "space_group": "Immm", "property": "electric field gradients and quadrupole couplings", "method": {"name": "r²SCAN", "program": "our DFT code", "known_error": "In our tests on 74 crystals, 83 quadrupole couplings of various elements lay typically 10% from the measured ones, and within 25% four times in five, though small ones can be far off."}, "notes": ["The gradients are for atoms at rest. Vzz is the tensor's principal value of largest size. A coupling is the size of eQVzz/h, for the isotope's tabulated quadrupole moment Q (Stone, IAEA, INDC(NDS)-0833, 2021). A site's number counts its element's sites in the structure's order."], "caution": "Some of these results are doubtful; see the notes after them.", "values": {"sites": {"Pd1": {"Vzz_1e21_V_per_m2": 6.6, "asymmetry": 0.09, "isotope": "105Pd", "quadrupole_coupling_size_MHz": 105, "highest_NQR_line_MHz": 31.6}, "Pd2": {"Vzz_1e21_V_per_m2": 5.51, "asymmetry": 0.01, "isotope": "105Pd", "quadrupole_coupling_size_MHz": 87.9, "highest_NQR_line_MHz": 26.4}, "Ag": {"Vzz_1e21_V_per_m2": 3.22, "asymmetry": 0.21}, "Ge": {"Vzz_1e21_V_per_m2": 12.4, "asymmetry": 0.37, "Vzz_axis": "along a", "isotope": "73Ge", "quadrupole_coupling_size_MHz": 58.7, "highest_NQR_line_MHz": 9.67}}}, "structure": {"cell": {"a": 3.049, "b": 7.462, "c": 11.046}, "sites": [["Pd", "2a", 0, 0, 0], ["Pd", "8l", 0, 0.254, 0.3639], ["Ag", "2d", 0.5, 0, 0.5], ["Ge", "4i", 0, 0, 0.2241]], "relaxed_in": "r²SCAN", "starting_structure": "a calculated one from the Alexandria database"}, "ground_state": {"method": "r²SCAN", "program": "our DFT code", "energy_above_hull_meV_per_atom": 92, "magnetic_order": "none"}, "notes_on_the_results": {"notes": ["By Löwdin's projections, Ge's p orbital along the axis of Vzz holds 0.75 electrons, and the two across it 0.96 each on average. These counts move charge from anions to cations, so they compare only between sites with like neighbours, and to about 0.03 electron. In our tests such counts followed large changes of a gradient, but not always those of about 10%.", "The gradient at Pd1 and Pd2 is what is left of large parts that cancel. In our repeats of gradients over 0.3 × 10²¹ V/m² that passed our other checks, our DFT code's and VASP's sizes differed by over a quarter at 3 of 36 sites of Pd and 12 of 55 of Pt.", "At Pd1, Pd2 and Ag, a coarser mesh of k-points may change the gradient by up to a quarter, or by 0.04 × 10²¹ V/m² where it is small."]}, "run_times": {"this_property": ["Our DFT code, r²SCAN single point with electric field gradients, 2 runs (8 atoms): 16 s (1,800 k-points) and 26 s (3,200 k-points) on 16 vCPUs (AMD EPYC).", "Our DFT code, r²SCAN single point (8 atoms, 864 k-points): 43 s on 4 vCPUs (AMD EPYC).", "Together these used 14 vCPU-minutes."]}}